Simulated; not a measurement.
{"formula": "Bi2S6O21", "space_group": "P-1", "property": "elastic stiffness", "method": {"name": "r²SCAN, from the stresses under strains of about 1% with the atoms relaxed, at 0 K", "program": "dft", "known_error": "In our tests of r²SCAN on semiconductors and insulators without moments, the bulk modulus was typically 6% from the measured one (167 crystals), and the shear modulus 4%, mostly too high (57)."}, "notes": ["The constants are the independent ones, in Voigt's notation, with x along a and y in the plane of a and b.", "The first three moduli are a polycrystal's, as Hill's means of Reuss's and Voigt's bounds, and they give the sound speeds and the Debye temperature. The hydrostatic bulk modulus is a single crystal's, in the limit of zero pressure. The minimum conductivity is Cahill's estimate of what vibrations alone would carry in the same solid fully disordered, at high temperature, and isn't the crystal's.", "An elastically stable crystal can still have unstable vibrations.", "The values leave out spin–orbit coupling.", "The remaining notes are on the crystal's structure and ground state.", "With spin–orbit coupling a gap in r²SCAN is usually too narrow, so it needn't be nearer the real one than the gap without."], "caution": "The crystal's structure or ground state is in some doubt; see the notes after the results.", "values": {"bulk_modulus_GPa": 32.2, "shear_modulus_GPa": 17.7, "young_modulus_GPa": 44.8, "poisson_ratio": 0.27, "elastically_stable": true, "elastic_constants_GPa": {"C11": 62.7, "C12": 22.8, "C13": 17.1, "C22": 79.9, "C23": 28.7, "C33": 41.9, "C44": 25.2, "C55": 17.6, "C66": 16.8, "C14": -1.2, "C15": -7.2, "C16": 2.0, "C24": -5.0, "C25": -5.3, "C26": 3.8, "C34": -3.2, "C35": -5.6, "C36": -5.0, "C45": -6.8, "C46": -5.0, "C56": 0.7}, "density_g_per_cm3": 4.01, "hydrostatic_bulk_modulus_GPa": 28.7, "bulk_modulus_bounds_GPa": [28.7, 35.7], "shear_modulus_bounds_GPa": [15.7, 19.6], "universal_anisotropy_index": 1.5, "bulk_over_shear_modulus": 1.82, "young_moduli_along_x_y_z_GPa": [51.9, 55.4, 26.4], "linear_compressibilities_along_x_y_z_per_TPa": [10.8, 3.29, 20.7], "longitudinal_sound_speed_km_per_s": 3.73, "transverse_sound_speed_km_per_s": 2.1, "mean_sound_speed_km_per_s": 2.33, "debye_temperature_K": 292, "minimum_lattice_thermal_conductivity_W_per_m_K": 0.78}, "structure": {"cell": {"a": 6.623, "b": 10.239, "c": 11.66, "alpha": 90.78, "beta": 96.42, "gamma": 94.46}, "sites": [["Bi", "2i", 0.0821, 0.0927, 0.2639], ["Bi", "2i", 0.3326, 0.4138, 0.7196], ["S", "2i", 0.0812, 0.8112, 0.4512], ["S", "2i", 0.1413, 0.445, 0.2375], ["S", "2i", 0.172, 0.1672, 0.9297], ["S", "2i", 0.2023, 0.6686, 0.9063], ["S", "2i", 0.4268, 0.0694, 0.7733], ["S", "2i", 0.4586, 0.7022, 0.5398], ["O", "2i", 0.0028, 0.9106, 0.1304], ["O", "2i", 0.0054, 0.5087, 0.6904], ["O", "2i", 0.0236, 0.422, 0.1108], ["O", "2i", 0.0314, 0.8035, 0.569], ["O", "2i", 0.0747, 0.2476, 0.6344], ["O", "2i", 0.16, 0.9409, 0.42], ["O", "2i", 0.1761, 0.7761, 0.8259], ["O", "2i", 0.1834, 0.1666, 0.0529], ["O", "2i", 0.206, 0.2969, 0.8826], ["O", "2i", 0.2148, 0.3203, 0.2734], ["O", "2i", 0.2256, 0.703, 0.0254], ["O", "2i", 0.2433, 0.0081, 0.707], ["O", "2i", 0.2609, 0.7162, 0.442], ["O", "2i", 0.306, 0.5423, 0.2217], ["O", "2i", 0.3455, 0.5789, 0.8708], ["O", "2i", 0.3702, 0.0881, 0.9049], ["O", "2i", 0.3736, 0.6258, 0.6294], ["O", "2i", 0.4087, 0.0141, 0.2096], ["O", "2i", 0.4178, 0.3733, 0.5282], ["O", "2i", 0.4577, 0.1683, 0.426], ["O", "2i", 0.4846, 0.1992, 0.7338]], "relaxed_in": "r²SCAN", "starting_structure": "a calculated one from the Materials Project"}, "ground_state": {"method": "r²SCAN", "program": "dft", "energy_above_hull_meV_per_atom": 0, "magnetic_order": "none"}, "notes_on_the_results": {"notes": ["The remaining notes are on the crystal's structure and ground state.", "The ground state's band edges weren't searched for again with spin–orbit coupling, so its gap with that may be too wide.", "Without spin–orbit coupling, a wide gap in r²SCAN of an oxide of Bi is typically within about 10% of the measured edge of absorption."]}, "run_times": {"this_property": ["r²SCAN relaxation in a fixed cell for the elastic constants, 13 runs (58 atoms, 30 k-points): from 29 s (1 step) to 2.1 min (10 steps) on 16 vCPUs (AMD EPYC), summing to 22 min."]}}